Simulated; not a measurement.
{"formula": "GeSi", "space_group": "F-43m", "property": "point defect", "of": {"defect": "Zr on Ge's site"}, "method": {"name": "HSE06 supercell at one k-point, with the atoms relaxed from where r²SCAN left them after a search in PBEsol, and corrected for its size, with r²SCAN's changes of energy in a larger supercell of 128 atoms", "program": "VASP 6.6.1, with our DFT code for the band gap and the permittivities, and pydefect 0.10.1 for the correction", "known_error": "Twelve levels of V to Ni in five semiconductors, none an oxide or halide, lay 0.2 eV too near the valence band on average and up to 0.75; those tests had no larger supercell, no relaxation in the hybrid and no 4d or 5d guest. This method failed a later check on impurities of many sorts, though it would have passed without the cases in Ge. It missed 11 of 52 measured levels, and we allowed at most a fifth. With each missed one put at a band edge, it was off by 17% of the gap on average, and a guess of mid-gap by 24%. That leaves out 54 more, which it hadn't settled or hadn't been run for. Of the 33 in hosts other than Ge it missed 2, and was off by 9%, against that guess's 24%."}, "notes": ["Where Zr has a partly filled d or f shell, its levels are less sure, since its starting structures and spins come from semilocal functionals, and a hybrid too can misplace such a shell.", "Each charge's spin was chosen at a k-point that splits degenerate levels, and in PBEsol unless another came close there, so a higher one may be the true one. An electron that might trap itself beside it wasn't sought. Only the nearest neighbours are listed, so longer bonds may be left out."], "caution": "Some of these results are doubtful; see the notes after them.", "structure": {"cell": {"a": 5.545}, "sites": [["Ge", "4a", 0, 0, 0], ["Si", "4c", 0.25, 0.25, 0.25]], "relaxed_in": "r²SCAN", "starting_structure": "a calculated one from the Materials Project"}, "values": {"host_band_gap_eV": 1.1, "stable_charges": [0], "transition_levels": []}, "ground_state": {"method": "r²SCAN", "program": "our DFT code", "energy_above_hull_meV_per_atom": 13, "magnetic_order": "none"}, "notes_on_the_results": {"notes": ["Charges from +2 to −4 were calculated, in a supercell of 54 atoms whose images lie 11.8 Å apart. There, at one mean-value k-point, away from Γ, VASP relaxed 30 defect structures with PBEsol, and then, with r²SCAN, the best at each charge that the defect held. A relaxation stops, often at its first step in the second functional, once it is predicted to gain under 4 meV more in the first or 8 meV in the second, and that gain is counted. One that runs out of steps may have up to 50 meV left. The size correction (after Kumagai and Oba) uses a static permittivity of 13.0.", "VASP then relaxed the perfect cell and six of the defect's structures in HSE06, on the same lattice. The perfect cell's atoms hardly moved. The valence-band top is the perfect cell's highest level, moved by r²SCAN's step from its k-point to the true top, and the gap of 1.1 eV is HSE06's by our DFT code.", "With r²SCAN, VASP also relaxed the states that are stable or nearly so in a larger supercell, of 128 atoms whose images lie 15.7 Å apart, and corrected them likewise. That changed their energies by +0.42 eV at +2, +0.14 eV at 0 and +0.13 eV at −1. HSE06 wasn't run in that cell, and its energies at those charges are given the same changes.", "The defect is neutral at every Fermi level, with no level found in the gap. No positive state was found to be stable in the gap (though the crossing (+2/0) lies only 0.20 eV inside the valence band). No negative state was found to be stable in the gap (though the crossing (0/−1) lies only 0.43 eV inside the conduction band).", "Counting from the valence-band top, the study from r²SCAN's energies, in the same gap, has no level in the gap.", "At a charge of 0, it has 4 Si at 2.52 to 2.87 Å, where Ge had 4 Si at 2.40 Å, and lies 1.0 Å off the site.", "At a charge of +2 it can rearrange, but the best such structure that was found misses being stable by 0.41 eV where it comes nearest: it has 4 Si at 2.61 to 2.76 Å, where Ge had 4 Si at 2.40 Å, and lies 0.9 Å off the site.", "The defect's own relaxation in HSE06 gained 0.01 eV at +2, 0.00 eV at 0, 0.01 eV at −1, 0.01 eV at −2, 0.01 eV at −3 and 0.02 eV at −4.", "Another form of this crystal is 5 meV per atom lower, so this one may be unstable to a distortion that this supercell can't hold.", "The functionals r²SCAN and HSE06 agree that this defect stays neutral, with no donor or acceptor level. These results aren't independent: the hybrid starts from r²SCAN's structures and spins and tries no other charge, and r²SCAN takes HSE06's band edges. The defect wasn't calculated in DD-RSH-CAM.", "Across a series of dopants on Ge's site in this crystal, r²SCAN, HSE06 and DD-RSH-CAM mostly agree on the trend of the levels that all three give as values. Among 18 dopants, 131 pairs of those levels have the same charges and lie at least 5% of the gap apart in some functional, and all three put 125 of these pairs in the same order. That leaves out any level that one of them doesn't settle, on which they may agree less. On whether a dopant can turn positive, negative, both or neither anywhere in the gap, they agree for 22 of the 24 whose stable charges all three give.", "The remaining notes are on the crystal's structure and ground state.", "At its size, the gap in r²SCAN is typically 20 to 40% too narrow, by our tests, and can be under half the real one."]}, "run_times": {"this_property": ["Our DFT code, r²SCAN single point (2 atoms, 6×6×6 k-mesh): 2 s on 4 vCPUs (AMD EPYC 9R05).", "Our DFT code, HSE06 single point with band energies (2 atoms, 7×7×7 k-mesh, bands at 3 k-points): 6 s on 16 vCPUs (AMD EPYC).", "Our DFT code, r²SCAN single point with band energies (2 atoms, 432 k-points, bands at 4 k-points): 3 s on 4 vCPUs (Intel Xeon 6975P-C).", "Our DFT code, r²SCAN DFPT Γ-point phonons, permittivity and Born charges with their ground state (2 atoms, 7×7×7 k-mesh, 10×10×10 k-mesh for the density and further k-points of its own for the field's response): 12 s on 4 vCPUs (Intel Xeon 6975P-C).", "pydefect, finite-size charge corrections, 40 runs: 2 to 4 s each on 4 vCPUs, summing to 93 s.", "Its runs, timed or not, include those on the perfect crystal, and the semilocal search for the defect's structures."]}}